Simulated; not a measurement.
{"formula": "RbFe3P3O8F6", "space_group": "C2/c", "property": "altermagnetism and spin splitting", "method": {"name": "r²SCAN+U (U = 2.5 eV on Fe)", "program": "dft", "known_error": "Its classing of a given order agreed with a second analysis for all 137 antiferromagnets in our tests, and r²SCAN overstated the largest splitting by 40% in the one metal that we set against photoemission (Yang et al., arXiv:2405.12575)."}, "notes": ["These values belong to the calculated collinear order, which may well not be the real one, and another order would have others.", "The remaining notes are on the crystal's structure and ground state.", "In our tests on oxides, the gap in r²SCAN with a U missed measured ones by 0.5 eV on average, and was about as often too wide as too narrow.", "r²SCAN+U can choose the wrong magnetic order, or give one to a crystal that really has none."], "caution": "Some of these results are doubtful; see the notes after them.", "structure": {"cell": {"a": 19.874, "b": 7.58, "c": 7.816, "beta": 102.13}, "sites": [["Rb", "4e", 0, 0.1621, 0.25], ["Fe", "4c", 0.25, 0.25, 0], ["Fe", "8f", 0.1634, 0.476, 0.3053], ["P", "4e", 0, 0.6254, 0.25], ["P", "8f", 0.1704, 0.1494, 0.582], ["O", "8f", 0.0568, 0.4727, 0.6982], ["O", "8f", 0.1436, 0.2476, 0.4138], ["O", "8f", 0.1874, 0.2673, 0.7421], ["O", "8f", 0.2258, 0.0151, 0.5777], ["F", "8f", 0.0293, 0.2372, 0.8959], ["F", "8f", 0.105, 0.039, 0.6063], ["F", "8f", 0.1693, 0.38, 0.0587]], "relaxed_in": "r²SCAN+U (U = 2.5 eV on Fe)", "starting_structure": "a calculated one from the Materials Project"}, "values": {"is_altermagnet": true, "largest_spin_moment_within_a_sphere_μB": 3.45, "wave_type": "d", "mean_splitting_in_the_top_1_eV_of_filled_states_eV": 0.005, "mean_splitting_in_the_bottom_1_eV_of_empty_states_eV": 0.01, "largest_splitting_in_those_filled_states_eV": 0.025, "is_clearly_below_other_sorts_of_order": false, "best_other_order_less_best_altermagnet_meV_per_magnetic_atom": 0.1}, "ground_state": {"method": "r²SCAN+U", "program": "dft", "energy_above_hull_meV_per_atom": 1, "magnetic_order": "antiferromagnetic"}, "notes_on_the_results": {"notes": ["In the calculated order, spins are parallel out to 2.91 Å, and opposed in all of the Fe1–Fe2 pairs at 3.65 Å and in all of the Fe2–Fe2 pairs at 3.93 Å. An element's sites are numbered as they come in the structure. The real crystal's pattern can be another.", "It is an altermagnet, of d-wave type. No translation or inversion takes one spin's atoms to the other's, but a twofold rotation does. So the two spins' bands are split, with a sign that changes across two surfaces through Γ. Of the orders that were searched, the best that isn't an altermagnet lies within 0.5 meV per Fe of it, which is too close to rank. That compares the best order of each sort on the structure and k-points of the search's rougher runs, and so leaves out what each gains by relaxing. The two oppose about the same shares of the near pairs of spins, so a list of orders by those shares may show them as one. An order that alternates from cell to cell is no altermagnet. For each of the 5 distinct ways to double the cell, the one that is most like this order was also run, with no atom moved from this order's own relaxed structure. The lowest of those, which alternates across the (100) planes, lies within 0.5 meV per Fe of it, which is too close to rank. The energy that is given for the best other order counts the lowest of the doubled cells too.", "The splittings leave out spin–orbit coupling, and are between each band and the same band of the other spin at its k-point. A mean splitting is over a mesh of 251 k-points that is skewed to keep off the planes where symmetry allows no splitting. The largest splitting found in the top 1 eV of the filled states is 0.025 eV, between −0.23 and −0.21 eV from the valence top, at a point near k = (0.75, 0.3, −0.17). Bands are paired in order of energy, which understates a splitting where they cross. Here k is in the reciprocal axes of the conventional cell."]}, "run_times": {"this_property": ["r²SCAN+U single point with band energies (42 atoms, 75 k-points, bands at 125 k-points, spin-polarised): 2.3 min on 16 vCPUs (AMD EPYC).", "r²SCAN+U single point, 6 runs (spin-polarised): from 47 s (42 atoms, 48 k-points) to 3.3 min (84 atoms, 24 k-points) on 16 vCPUs (AMD EPYC), summing to 8.6 min.", "Together these used 2.9 vCPU-hours."]}}